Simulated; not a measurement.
{"formula": "EuMgPb", "space_group": "Pnma", "property": "electric field gradients and quadrupole couplings", "method": {"name": "r²SCAN", "program": "dft", "known_error": "In our tests on 74 crystals, none a known magnet or with a U, 83 quadrupole couplings lay typically 10% from the measured ones, but small ones can be far off, and in four salts with nearly degenerate d orbitals Fe's Mössbauer splittings were mostly 1.6 to 3 times too large."}, "notes": ["The gradients are for atoms at rest. Vzz is the tensor's principal value of largest size. A coupling is the size of eQVzz/h, for the isotope's tabulated quadrupole moment Q (Stone, IAEA, INDC(NDS)-0833, 2021).", "Spin–orbit coupling is left out, which can move the gradients at and beside Eu and Pb. In our tests it moved some heavy elements' by next to nothing, and Bi's in Bi₂Se₃ by over half.", "We haven't compared a gradient at Eu with measurement, so the known error doesn't cover it.", "We haven't compared a gradient at Pb with measurement, so the known error doesn't cover it.", "The gradients are those of the magnetic state, whose order, uneven filling of the orbitals or slight distortion can give a site a gradient or an asymmetry that the structure's symmetry forbids. Where it makes a site's atoms differ, the largest is given. An NQR line leaves out the hyperfine field of that order, which would split it.", "The remaining notes are on the crystal's structure and ground state.", "r²SCAN puts Eu's filled 4f levels too high, which narrows the gap of a compound of divalent Eu or closes it, and its volume can be 5% too small.", "r²SCAN can choose the wrong magnetic order in a metal."], "caution": "Some of these results are doubtful; see the notes after them.", "structure": {"cell": {"a": 8.039, "b": 4.851, "c": 8.963}, "sites": [["Eu", "4c", 0.0143, 0.25, 0.191], ["Mg", "4c", 0.1485, 0.25, 0.5661], ["Pb", "4c", 0.2697, 0.25, 0.8914]], "relaxed_in": "r²SCAN", "starting_structure": "a calculated one from the Materials Project"}, "values": {"sites": {"Eu": {"Vzz_1e21_V_per_m2": 4.55, "asymmetry": 0.38, "isotope": "151Eu", "quadrupole_coupling_size_MHz": 99.3, "highest_NQR_line_MHz": 29.0}, "Mg": {"Vzz_1e21_V_per_m2": 0.53, "asymmetry": 0.3, "Vzz_axis": "at 82° to its shortest bond (to Pb)", "isotope": "25Mg", "quadrupole_coupling_size_MHz": 2.57, "highest_NQR_line_MHz": 0.759}, "Pb": {"Vzz_1e21_V_per_m2": 20.9, "asymmetry": 0.34}}}, "ground_state": {"method": "r²SCAN", "program": "dft", "energy_above_hull_meV_per_atom": 0, "magnetic_order": "ferromagnetic", "kind_of_order_is_decided_in_this_method": false}, "notes_on_the_results": {"notes": ["At Eu and Pb, a coarser mesh of k-points may change the gradient by up to a quarter, or by 0.04 × 10²¹ V/m² where it is small.", "The remaining notes are on the crystal's structure and ground state.", "The magnetic order is undecided, since the lowest states are too close to rank with confidence.", "Spin–orbit coupling takes the ground state's density of states at the Fermi level from 0.28 to 0.65 per eV per atom. So large a change may come from a sharp peak, and is then unreliable."]}, "run_times": {"this_property": ["r²SCAN single point with electric field gradients, 2 runs (12 atoms, spin-polarised): 51 s (240 k-points) and 81 s (540 k-points) on 16 vCPUs (AMD EPYC)."]}}